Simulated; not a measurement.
{"formula": "Nb3B3C", "space_group": "Cmcm", "property": "dilute substitutional solute", "of": {"solute": "Si"}, "method": {"name": "r²SCAN supercell, relaxed in a fixed cell and corrected for its strain", "program": "dft", "known_error": "In pure non-magnetic metals, plain r²SCAN missed 22 measured heats of solution by 0.13 eV on average and up to 0.5, 32 changes of volume by 0.6 Å³ and up to 3.8, with transition metals' the worst, and 18 bindings with a vacancy by 0.07 eV and up to 0.2, and all three heats at saturation were 0.3 to 0.7 eV too high; no compound was checked."}, "notes": ["One atom of Si took the place of one of B or Nb or C in a supercell of 126 atoms that repeats every 9.4 Å, and the atoms were relaxed in the fixed cell. Each of seven unlike sites was calculated.", "An element's sites are numbered in the order in which the structure lists them."], "values": {"replaces": "B", "site": ["B", "4c", 0, 0.6124, 0.25], "heat_of_solution_from_its_element_eV": 0.91, "chemical_potential_of_the_replaced_atom_for_that_heat_from_its_element_eV": -0.56, "heat_of_solution_at_saturation_eV": 1.33, "change_of_volume_Å3_per_solute_atom": 7.3}, "structure": {"cell": {"a": 3.265, "b": 28.697, "c": 3.131}, "sites": [["Nb", "4c", 0, 0.0468, 0.25], ["Nb", "4c", 0, 0.7126, 0.25], ["Nb", "4c", 0, 0.862, 0.25], ["B", "4c", 0, 0.421, 0.25], ["B", "4c", 0, 0.4845, 0.25], ["B", "4c", 0, 0.6124, 0.25], ["C", "4c", 0, 0.7877, 0.25]], "relaxed_in": "r²SCAN", "starting_structure": "a measured one from the Crystallography Open Database"}, "ground_state": {"method": "r²SCAN", "program": "dft", "energy_above_hull_meV_per_atom": 2, "magnetic_order": "none"}, "notes_on_the_results": {"notes": ["Its heat of solution on B3 is 0.91 eV, counted from Si (space group Fd-3m). That is for the growth of the host that favours the solute most, with a chemical potential, counted from the element at 0 K, of −0.56 eV for B, in equilibrium with solid Nb₂B₃ from the Materials Project and solid Nb₃B₄ from the Materials Project. The heat would be 2.04 eV on B1, 2.43 eV on B2, 2.91 eV on Nb2, 3.01 eV on C, 3.60 eV on Nb3 and 4.27 eV on Nb1, in the growth that favours each. So those differences needn't be site preferences. The Si prefers the site of B3 to that of C by 2.10 eV where the host is grown poorest in B or C, and the site of B3 to that of Nb2 by 1.89 eV where it is poorest in Nb. At saturation the heat on B3 is 1.33 eV, with chemical potentials, counted from the elements at 0 K, of −0.42 eV for Si and −0.56 eV for B, in equilibrium with solid Nb₂B₃ from the Materials Project, solid Nb₇B₆C₃ from the Materials Project, solid Nb₃B₄ from the Materials Project and solid SiC from the Materials Project. The higher the heat at saturation, the less dissolves.", "With the Si on B3, relaxing moves the nearest atoms: 2 B by 0.09 Å outwards. The Si ends 0.18 Å off the site, and as nearest neighbours has 2 B at 2.03 Å and 4 Nb at 2.42 Å. By the cell's stress and the host's bulk modulus, each atom of Si would swell the crystal by 7.3 Å³, or 70% of a mean atom's volume. For the fixed cell's strain, 0.02 eV has been taken off its energy there. For a large misfit, larger cells changed the heats by up to 0.2 eV in our three tests, and may change them by more. This state has no moments, and no run started with one on the solute.", "On B1 the Si would change the volume by +8.3 Å³, has next to no moment, and has 3 B at 2.00 Å. On B2 it would change the volume by +8.6 Å³, has next to no moment, and has 3 B at 1.96 Å. On Nb2 it would change the volume by −2.9 Å³, has next to no moment, and has 5 C at 1.91 to 2.13 Å. On C it would change the volume by +11.4 Å³, has next to no moment, and has 6 Nb at 2.27 to 2.44 Å.", "No site between the atoms was calculated. Each cell was relaxed again after the Si had been pushed 0.3 Å off its place, so that no symmetry could hold it. That gained no more than 0.02 eV. A lower form may still have been missed. Zero-point motion and the entropy of vibrations are left out."]}, "run_times": {"this_property": ["Choice of a supercell, 2 runs: 1 to 2 s each on 16 vCPUs (Intel Xeon).", "r²SCAN single point, 17 runs: from 36 s (14 atoms, 1,080 k-points) to 6.8 min (126 atoms, 120 k-points, spin-polarised) on 16 vCPUs (AMD EPYC), summing to 39 min.", "r²SCAN relaxation in a fixed cell, 22 runs (126 atoms, 15 k-points): from 56 s (5 steps) to 4.0 min (spin-polarised, 6 steps) on 16 vCPUs (AMD EPYC), summing to 39 min.", "Together these used 21 vCPU-hours.", "Its runs, timed or not, include those on the perfect crystal, but not any shared ones behind its elements' energies and its competing phases."]}}